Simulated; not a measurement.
{"formula": "Cu2ScInO4", "space_group": "P-3m1", "property": "effective masses", "method": {"name": "r²SCAN without spin–orbit coupling or phonons, as the bare bands' conductivity masses, averaged over each edge's carriers at 300 K", "program": "The DFT code and BoltzTraP2 26.3.1"}, "notes": ["A carrier's mass is the harmonic mean over directions.", "The distance to the next band is the least at one k-point, among the states within 0.1 eV of the edge.", "Coordinates of k are in the reciprocal axes of the conventional cell.", "The remaining notes are on the crystal's structure and ground state.", "r²SCAN binds monovalent Cu in oxides too weakly against divalent Cu and the metal, by about 0.1 eV for each Cu atom in our test against measurement. So it makes Cu₂O unstable against CuO and Cu, though the real one is stable.", "r²SCAN puts Cu's and Ag's filled d levels too high, so such a compound's gap is typically 0.8 to 1.5 eV too narrow, and can close."], "caution": "Some of these results are doubtful; see the notes after them.", "structure": {"cell": {"a": 3.26, "c": 11.46}, "sites": [["Cu", "2d", "1/3", "2/3", 0.2455], ["Sc", "1a", 0, 0, 0], ["In", "1b", 0, 0, 0.5], ["O", "2d", "1/3", "2/3", 0.0871], ["O", "2d", "1/3", "2/3", 0.4056]], "relaxed_in": "r²SCAN", "starting_structure": "a calculated one from the Open Quantum Materials Database"}, "values": {"electron_mass_mₑ": 0.55, "electron_masses_by_direction_mₑ": {"in the ab plane": 0.46, "along c": 0.91}, "electron_density_of_states_mass_mₑ": 0.55, "effective_density_of_conduction_states_at_300_K_per_cm3": 1e+19, "conduction_bottom_at": "Γ", "distance_to_the_next_conduction_band_eV": 2.36, "hole_mass_mₑ": 2.7, "hole_masses_by_direction_mₑ": {"in the ab plane": 2.0, "along c": 8.0}, "hole_density_of_states_mass_mₑ": 13, "effective_density_of_valence_states_at_300_K_per_cm3": 1.2e+21, "valence_top_at": "near k = (0.37, 0.27, 0.5)", "distance_to_the_next_valence_band_eV": 0.0}, "ground_state": {"method": "r²SCAN", "program": "dft", "energy_above_hull_meV_per_atom": 19, "magnetic_order": "none"}, "notes_on_the_results": {"notes": ["HSE06 puts the valence top at H, so the holes' masses may differ from these.", "The gap of these bands, 1.05 eV, is well under HSE06's with spin–orbit coupling, 2.11, so their edges may be other states than the real ones, or have other shapes."], "on_the_method": {"known_error": "These bands' gap is far from HSE06's, which our tests don't cover, and a light band's mass can then be off by a factor of two or more."}}, "run_times": {"this_property": ["r²SCAN single point with band energies, 4 runs (8 atoms, 98 k-points): from 5 s (bands at 1 k-point) to 13 s (bands at 262 k-points) on 4 vCPUs (AMD EPYC), summing to 38 s.", "r²SCAN single point with band energies, 2 runs (8 atoms, 98 k-points, bands at 320 k-points): 6 to 7 s each on 16 vCPUs (AMD EPYC).", "BoltzTraP2, band interpolation and Boltzmann transport (8 atoms, 3 bands, 552 irreducible k-points): 10 s on 4 vCPUs (AMD EPYC).", "Together these used 6.7 vCPU-minutes."]}}